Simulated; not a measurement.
{"formula": "Y2Pd2In3", "space_group": "C2/m", "property": "Bader charges", "method": {"name": "r²SCAN, with Bader's analysis of the density", "program": "our DFT code", "known_error": "In our tests on over 100 crystals, our DFT code's and VASP's mean charges of an element differed by 0.01 e in the median, and by about 0.3 e at most, in perchlorates, where our DFT code's match a calculation with all the electrons."}, "notes": ["Sites are numbered by element in the order of the structure's list, and are given only where an element's atoms differ by 0.05 e or more.", "A Bader charge is not an oxidation state: in a salt it's usually smaller, and in an alloy it also counts how the atoms share the space.", "Our own script averages the atoms' charges, and gives any maximum of the density on a bond between two like atoms of a non-metal or metalloid to those atoms.", "Electrons between the atoms, as in an electride, count as an atom's unless the density has a maximum there."], "values": {"mean_charges_e": {"Y": 1.65, "Pd": -1.3, "In": -0.23}, "charges_of_unlike_sites_e": {"In1": -0.33, "In2": -0.18}, "mean_basin_volumes_Å3": {"Y": 17.0, "Pd": 24.3, "In": 24.2}}, "structure": {"cell": {"a": 10.291, "b": 4.442, "c": 7.362, "beta": 112.85}, "sites": [["Y", "4i", 0.3529, 0, 0.2083], ["Pd", "4i", 0.3565, 0, 0.7914], ["In", "2a", 0, 0, 0], ["In", "4i", 0.1251, 0, 0.4454]], "relaxed_in": "r²SCAN", "starting_structure": "a calculated one from the Alexandria database"}, "ground_state": {"method": "r²SCAN", "program": "our DFT code", "energy_above_hull_meV_per_atom": 69, "magnetic_order": "none"}, "run_times": {"this_property": ["Our DFT code, r²SCAN single point with Bader charges (7 atoms, 576 k-points): 10 s on 16 vCPUs (AMD EPYC)."]}}